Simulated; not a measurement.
{"formula": "Y8Cu2S", "space_group": "C2/m", "property": "orbital make-up of the electronic states", "method": {"name": "r²SCAN, with Löwdin's projections of the states", "program": "our DFT code", "known_error": "In our tests on 61 crystals, our DFT code and VASP agreed within 0.05 eV on a centre and 1 point on a share nine times in ten, but another choice of orbitals often changes a share by 10 to 60% of itself, and typically moves a centre by 0.1 eV, or by 0.3 for an early metal's d and 0.7 for a metal's p."}, "notes": ["Our DFT code projects the states on free atoms' orbitals, made orthogonal by Löwdin's method, and our own script averages over energy, so counts and shares are approximate.", "A shell's centre is the mean energy of the middle 80% of its filled states, over all its element's atoms, and its marks are the means around their 10% and 90% points. Its count includes its share of the bonds, so a formally empty shell has one too.", "Energies are from the Fermi level, and states are counted down to −12 eV, or −17 for Y 4d and S 3p. A shell may have gaps between its marks, so its centre is a mean and needn't be a level. Weight in a distant band can pull a mark far out, and the centre too.", "Densities of states are of both spins, and are converged to about 5%, except beside narrow peaks and in dips. Those at the Fermi level are averaged over about 0.1 eV, so beside a steep edge they take in its tail.", "The rest of the states lies in shells that aren't named, such as most elements' outer s, or in no orbital, as between the atoms. Most metals' empty p shells aren't projected on, so their neighbours' counts and shares take in part of that weight.", "The d shell of Y is wide enough to take in part of the neighbours' states, so its weight in the filled states and at the Fermi level can be too high.", "The remaining notes are on the crystal's structure and ground state.", "r²SCAN can give a metal moments that are too large, or that the real one lacks, and can choose the wrong order."], "caution": "The crystal's structure or ground state is in some doubt; see the notes after the results.", "values": {"filled_shells": {"Y 4d": {"electrons_per_atom": 2.1, "centre_eV": -1.3, "lower_mark_eV": -4.1, "upper_mark_eV": -0.2}, "Cu 3d": {"electrons_per_atom": 9.7, "centre_eV": -3.34, "lower_mark_eV": -3.5, "upper_mark_eV": -3.2}, "S 3p": {"electrons_per_atom": 4.6, "centre_eV": -5.08, "lower_mark_eV": -5.6, "upper_mark_eV": -3.6}}, "states_at_the_fermi_level_per_eV_per_atom": 0.74, "mean_states_per_eV_per_atom_in_ranges_from_the_fermi_level": {"−1.5 to 0 eV": 0.87, "−0.3 to 0 eV": 0.76, "0 to 0.3 eV": 0.74, "0 to 1.5 eV": 1.06}, "shares_at_the_fermi_level_percent": {"Y 4d": 80, "Cu 3d": 2, "the rest": 18}, "states_at_the_fermi_level_per_eV_per_atom_of_its_element": {"Y 4d": 0.81, "Cu 3d": 0.078, "S 3p": 0.033}}, "structure": {"cell": {"a": 18.03, "b": 3.738, "c": 9.019, "beta": 95.76}, "sites": [["Y", "4i", 0.0954, 0, 0.5497], ["Y", "4i", 0.1544, 0, 0.9858], ["Y", "4i", 0.2828, 0, 0.6705], ["Y", "4i", 0.4829, 0, 0.781], ["Cu", "4i", 0.3276, 0, 0.2464], ["S", "2a", 0, 0, 0]], "relaxed_in": "r²SCAN", "starting_structure": "a calculated one from the Alexandria database"}, "ground_state": {"method": "r²SCAN", "program": "our DFT code", "energy_above_hull_meV_per_atom": 44, "magnetic_order": "antiferromagnetic", "kind_of_order_is_decided_in_this_method": false}, "notes_on_the_results": {"notes": ["Within 1.5 eV of the Fermi level the density of states, per eV and atom and averaged over about 0.1 eV, is highest (1.36) at +1.45 eV. Within 1.5 eV of the Fermi level it is lowest (0.51) at −1.45 eV.", "The remaining notes are on the crystal's structure and ground state.", "The magnetic order is undecided, since the lowest states are too close to rank with confidence."]}, "run_times": {"this_property": ["Our DFT code, r²SCAN single point with density of states (22 atoms, 300 k-points, 1,296-point k-mesh for the density of states, spin-polarised): 12 min on 16 vCPUs (AMD EPYC)."]}}